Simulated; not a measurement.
{"formula": "Cu3TaTe4", "space_group": "P-43m", "property": "point defect", "of": {"defect": "Cu on Ta's site"}, "method": {"name": "r²SCAN+rVV10 supercell at one k-point, searched from several starting structures in PBEsol, corrected for its size, and set against HSE06's band edges", "program": "VASP 6.6.1, with our DFT code for the band edges and the permittivity, and pydefect 0.10.1 for the correction", "known_error": "This sort of defect wasn't checked systematically, but donors' levels deeper than 0.1 eV were 0.4 eV from measured ones on average, and anion vacancies' 0.6 eV; formation energies were 0.5 eV off for Schottky and Frenkel pairs, nearly all in halides, and a like calculation of neutral oxygen vacancies was 0.8 eV off."}, "notes": ["Charges from +2 to −4 were calculated, in a supercell of 48 atoms whose images lie 10.2 Å apart. There, at one mean-value k-point, away from Γ, VASP relaxed 26 defect structures with PBEsol, and then, with r²SCAN+rVV10, the best at each charge that the defect held. A relaxation stops, often at its first step in the second functional, once it is predicted to gain under 4 meV more in the first or 8 meV in the second, and that gain is counted. One that runs out of steps may have up to 50 meV left. The size correction (after Kumagai and Oba) uses a static permittivity of 9.2.", "The remaining notes are on the crystal's structure and ground state.", "r²SCAN+rVV10 puts Cu's and Ag's filled d levels too high, so such a compound's gap is typically 0.6 to 1.1 eV too narrow, and can close."], "values": {"host_band_gap_eV": 1.72, "stable_charges": null, "transition_levels": [{"charges": "+1/0", "above_valence_band_eV": null, "below_conduction_band_eV": null}, {"charges": "0/-1", "above_valence_band_eV": null, "below_conduction_band_eV": null}, {"charges": "-1/-2", "above_valence_band_eV": null, "below_conduction_band_eV": null}], "formation_energy_with_fermi_level_at_valence_band_top_eV": {"+1": null, "0": null, "-1": null, "-2": null, "-3": 4.97, "-4": 7.03}, "formation_energy_with_fermi_level_in_mid_gap_eV": null, "growth_for_these_energies": {"favours_the_defect": "most", "chemical_potentials_from_elements_at_0_K_eV": {"Cu": -0.13, "Ta": -1.94}, "in_equilibrium_with": ["solid CuTe from the Materials Project"]}, "opposite_growth": {"chemical_potentials_from_elements_at_0_K_eV": {"Cu": 0.0, "Ta": -0.25}, "in_equilibrium_with": ["elemental Cu", "solid Ta₂Te₃ from the Materials Project"], "adds_to_formation_energy_eV": 1.55}, "unpaired_electrons": {"+1": null, "0": null, "-1": null, "-2": 2}}, "structure": {"cell": {"a": 5.903}, "sites": [["Cu", "3c", 0, 0.5, 0.5], ["Ta", "1b", 0.5, 0.5, 0.5], ["Te", "4e", 0.2409, 0.2409, 0.2409]], "relaxed_in": "r²SCAN+rVV10", "starting_structure": "a calculated one from the Materials Project"}, "ground_state": {"method": "r²SCAN+rVV10", "program": "our DFT code", "energy_above_hull_meV_per_atom": 0, "magnetic_order": "none"}, "notes_on_the_results": {"notes": ["Aligned by the mean electrostatic potential, HSE06's valence-band top lies 0.35 eV below r²SCAN+rVV10's, and its conduction-band bottom 0.12 eV above r²SCAN+rVV10's, whose gap is 1.25 eV with the supercell's settings. These values leave out spin–orbit coupling, which narrows the ground state's gap by 0.09 eV. Unless it is said below, a deep level stays put while those edges move, so its depth changes by that edge's shift.", "At a charge of −2, with two unpaired electrons and 66% of the atoms' spin on four Te and two Cu, it has 4 Te at 2.57 to 2.68 Å and 3 Cu at 2.62 to 2.71 Å, where Ta had 4 Te at 2.65 Å and 6 Cu at 2.95 Å (of which 3 Cu are now 3.16 to 3.28 Å away), and lies 0.4 Å off the site. At a charge of −1, with three unpaired electrons, it has 4 Te at 2.61 Å and 6 Cu at 2.85 to 3.05 Å, where Ta had 4 Te at 2.65 Å and 6 Cu at 2.95 Å. At a charge of 0, it has 4 Te at 2.47 to 2.60 Å and 3 Cu at 2.58 to 2.63 Å, where Ta had 4 Te at 2.65 Å and 6 Cu at 2.95 Å (of which 3 Cu are now 3.36 to 3.42 Å away), and lies 0.6 Å off the site. At a charge of +1, with one unpaired electron and 50% of the atoms' spin on three Te and two Cu, it has 4 Te at 2.53 to 2.74 Å and 3 Cu at 2.58 to 2.71 Å, where Ta had 4 Te at 2.65 Å and 6 Cu at 2.95 Å (of which 3 Cu are now 3.24 to 3.43 Å away), and lies 0.5 Å off the site.", "The following capture's numbers are only for information, and aren't settled, since the energy of one of its two charges isn't. At a charge of −2 the defect can capture a hole from the valence-band top, which frees 1.28 eV. The atoms then move, by 4.1 amu^½ Å in mass-weighted distance, and give 0.11 eV to phonons, so the emission peaks at 1.17 eV. By the forces that set off that motion, the phonons' mean energy is 11 meV. That makes the band 0.08 eV wide at half its height in the cold, and 0.18 eV at 300 K. The classical barrier to capture and the Huang–Rhys factor are too sensitive to the small forces that were left on the initial structure to be given. Any error in HSE06's gap passes into these energies. Stiff modes rule the phonons' mean energy, so a Huang–Rhys factor made from it would be a lower bound. This isn't the light of a transition within Cu's own d or f shells, which wasn't calculated. In our tests in GaN, this method's emission peaks were 0.15 to 0.9 eV too low.", "Where Cu has a partly filled d or f shell, its levels are less sure, since r²SCAN misplaces such a shell. The spin isn't settled, since with two unpaired electrons the charge of 0 lies only about 0.01 eV higher than with none; and with one unpaired electron the charge of −1 lies only about 0.05 eV higher than with three.", "This method gives each carrier all of its band edge's move from r²SCAN to HSE06, or none of it, though a carrier may really take a part. Carriers that several atoms near the defect share are given none, which may leave the calculated state too low at a charge of +2, +1, 0, −1, −2 and −3. So the energy at a charge of +2, +1, 0, −1 or −2 turns on that, and isn't settled. That leaves the list of stable charges, the formation energy in mid-gap and the levels (+1/0), (0/−1) and (−1/−2) unsettled.", "The size correction reaches 2.9 eV, so the energy at a charge of −3 and −4 is less sure. Each charge's spin was chosen at a k-point that splits degenerate levels, and in PBEsol unless another came close there, so a higher one may be the true one. Only the nearest neighbours are listed, so longer bonds may be left out.", "With two or more holes, this defect may have a lower structure than the search found, since the atoms around it can then bond or move in more ways than were tried. So the values that this is likeliest to change aren't given, and the others are for the structures that were found."]}, "run_times": {"this_property": ["Our DFT code, r²SCAN single point, 2 runs (8 atoms): 6 s (54 k-points) and 14 s (256 k-points) on 4 vCPUs.", "Our DFT code, r²SCAN single point with band energies, 3 runs (8 atoms): from 7 s (5×5×5 k-mesh, bands at 4 k-points) to 19 s (54 k-points, bands at 29 k-points) on 4 vCPUs, summing to 38 s.", "Our DFT code, HSE06 single point with band energies (8 atoms, 5×5×5 k-mesh, bands at 6 k-points): 1.9 min on 16 vCPUs (Intel Xeon).", "Our DFT code, r²SCAN DFPT Γ-point phonons, permittivity and Born charges with their ground state (8 atoms, 5×5×5 k-mesh, further k-points of its own for the field's response): 22 s on 16 vCPUs (AMD EPYC).", "pydefect, finite-size charge corrections, 31 runs: 2 to 3 s each on 4 vCPUs, summing to 71 s.", "Its runs, timed or not, include those on the perfect crystal, and any on an element, but not those behind its hull of competing phases."]}}